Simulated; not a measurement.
{"formula": "SrYF5", "space_group": "C2/c", "property": "point defect", "of": {"defect": "Mn on Y's site"}, "method": {"name": "DD-RSH-CAM supercell at one k-point, with the atoms held where r²SCAN left them after a search in PBEsol, and corrected for its size", "program": "VASP 6.6.1, with our DFT code for the band gap and the permittivities, and pydefect 0.10.1 for the correction", "known_error": "Only four levels of V to Ni in semiconductors were checked, which were 0.5 eV from measured ones on average and up to 1.2."}, "notes": ["Charges from +5 to −2 were calculated, in a supercell of 56 atoms whose images lie 9.8 Å apart. There, at one mean-value k-point, away from Γ, VASP relaxed 49 defect structures with PBEsol, and then, with r²SCAN, the best at each charge that the defect held. A relaxation stops, often at its first step in the second functional, once it is predicted to gain under 4 meV more in the first or 8 meV in the second, and that gain is counted. One that runs out of steps may have up to 50 meV left. The size correction (after Kumagai and Oba) uses a static permittivity of 8 to 32 by axis.", "Where Mn has a partly filled d or f shell, its levels are less sure, since its structures and spins come from semilocal functionals, and a hybrid too can misplace such a shell.", "Only the nearest neighbours are listed, so longer bonds may be left out.", "The remaining notes are on the crystal's structure and ground state.", "The gap of a halide in r²SCAN is typically 25 to 35% too narrow, by our tests."], "caution": "Some of these results are doubtful; see the notes after them.", "structure": {"cell": {"a": 4.289, "b": 15.66, "c": 5.673, "beta": 93.2}, "sites": [["Sr", "4e", 0, 0.1766, 0.25], ["Y", "4e", 0, 0.4239, 0.25], ["F", "4e", 0, 0.8757, 0.25], ["F", "8f", 0.0081, 0.3106, 0.0007], ["F", "8f", 0.2354, 0.4617, 0.6028]], "relaxed_in": "r²SCAN", "starting_structure": "a calculated one, made by putting other elements into a structure from the Materials Project or the Crystallography Open Database and relaxing it with the learned potential PET-OMat"}, "values": {"host_band_gap_eV": 13.18, "stable_charges": [4, 2, 1, 0, -1, -2], "transition_levels": [{"charges": "+4/+2", "above_valence_band_eV": 2.66, "below_conduction_band_eV": 10.52}, {"charges": "+2/+1", "above_valence_band_eV": 3.3, "below_conduction_band_eV": 9.88}, {"charges": "+1/0", "above_valence_band_eV": 3.71, "below_conduction_band_eV": 9.47}, {"charges": "0/-1", "above_valence_band_eV": 5.57, "below_conduction_band_eV": 7.61}, {"charges": "-1/-2", "above_valence_band_eV": 12.87, "below_conduction_band_eV": 0.31}]}, "ground_state": {"method": "r²SCAN", "program": "our DFT code", "energy_above_hull_meV_per_atom": 16, "magnetic_order": "none"}, "notes_on_the_results": {"notes": ["VASP then ran DD-RSH-CAM on seven of the defect's structures and on the perfect cell, with the atoms held. Those are the states that were stable in r²SCAN or might become so, with any other spin that lay lowest in PBEsol but that neither of the two could hold, and the hybrid hasn't tested any other charge. The valence-band top is the perfect cell's highest level, moved by r²SCAN's step from its k-point to the true top, and the gap of 13.2 eV is DD-RSH-CAM's by our DFT code. DD-RSH-CAM's share of exact exchange falls from 100% at short range to 42% at long range, which is the inverse of the crystal's electronic permittivity, and is half way between at 0.3 Å.", "As the Fermi level rises through the gap, the defect's charge goes from +4 to +2, then +1, then 0, then −1, then −2. (+4/+2) lies 2.66 eV above the valence-band top and 10.52 eV below the conduction-band bottom. It takes more than one electron at once (negative U), and there the charge +3 lies 2.11 eV higher. (+2/+1) lies 3.30 eV above the valence-band top and 9.88 eV below the conduction-band bottom. (+1/0) lies 3.71 eV above the valence-band top and 9.47 eV below the conduction-band bottom. (0/−1) lies 5.57 eV above the valence-band top and 7.61 eV below the conduction-band bottom. (−1/−2) lies 12.87 eV above the valence-band top and 0.31 eV below the conduction-band bottom.", "Counting from the valence-band top, the study from r²SCAN's energies, in HSE06's gap of 9.5 eV, has (+4/+1) at 0.99 eV; (+1/0) at 2.97 eV; (0/−1) at 3.92 eV; (−1/−2) at 9.42 eV. That puts (+4/+1) 8.50 eV, (+1/0) 6.51 eV, (0/−1) 5.56 eV and (−1/−2) 0.06 eV below HSE06's conduction-band bottom.", "At a charge of +4, with four unpaired electrons and 49% of the atoms' spin on one Mn, it has 7 F at 1.79 to 1.89 Å, where Y had 8 F at 2.24 to 2.27 Å (of which 1 F is now 3.79 Å away), and one F atom has moved 1.4 Å away from the defect's site. At a charge of +2, with four unpaired electrons and 74% of the atoms' spin on one Mn, it has 6 F at 1.78 to 1.84 Å, where Y had 8 F at 2.24 to 2.27 Å (of which 2 F are now 2.93 to 3.13 Å away), and lies 0.6 Å off the site, and 2 F atoms have moved 0.9 Å towards the defect's site. At a charge of +1, with three unpaired electrons and 95% of the atoms' spin on one Mn, it has 6 F at 1.79 to 1.86 Å, where Y had 8 F at 2.24 to 2.27 Å (of which 2 F are now 2.93 to 3.08 Å away), and lies 0.6 Å off the site, and 2 F atoms have moved 0.8 to 0.9 Å towards the defect's site. At a charge of 0, with four unpaired electrons and 98% of the atoms' spin on one Mn, it has 6 F at 1.87 to 2.36 Å, where Y had 8 F at 2.24 to 2.27 Å (of which 2 F are now 2.52 to 2.85 Å away), and lies 0.4 Å off the site. At a charge of −1, with five unpaired electrons and 98% of the atoms' spin on one Mn, it has 8 F at 2.19 to 2.38 Å, where Y had 8 F at 2.24 to 2.27 Å.", "At a charge of +4, DD-RSH-CAM leaves a force of 4.0 eV/Å, net of any in the perfect cell, on an atom, so that state might gain up to some tenths of an eV by relaxing.", "In the study in r²SCAN, the last hole at a charge of +4 and +2 is bound hardly more deeply, if at all, than one that traps itself in the perfect crystal, which gains 1.85 eV with its self-interaction avoided. So it may belong or pass to the host, and those charges may not be stable. In the study in r²SCAN, the last electron at a charge of −2 is bound hardly more deeply, if at all, than one that traps itself in the perfect crystal, which gains 1.15 eV with its self-interaction avoided. So it may belong or pass to the host, and that charge may not be stable. In our tests on seven alkali halides, DD-RSH-CAM's gap was within 0.45 eV of the measured one in five, and 0.8 and 1.3 eV too wide in the two fluorides. So this gap may be too wide, and levels may lie nearer one edge or both than is given."]}, "run_times": {"this_property": ["Our DFT code, r²SCAN DFPT permittivity and Born charges with their ground state (14 atoms, 48 k-points, further k-points of its own for the field's response): 10 s on 16 vCPUs (AMD EPYC).", "Our DFT code, RPA@r²SCAN dielectric matrix at one q-point with its ground state (14 atoms, 6 k-points, 793 empty bands, 150 eV screening cutoff): 17 s on 16 vCPUs (AMD EPYC).", "Our DFT code, DD-RSH-CAM single point (14 atoms, 36 k-points): 30 s on 16 vCPUs (AMD EPYC).", "Our DFT code, DD-RSH-CAM's screened stand-in single point with band energies (14 atoms, 36 k-points, bands at 3 k-points): 50 s on 16 vCPUs (AMD EPYC).", "Our DFT code, r²SCAN single point (14 atoms, 48 k-points): 7 s on 4 vCPUs (AMD EPYC).", "Our DFT code, HSE06 single point with band energies (14 atoms, 36 k-points, bands at 3 k-points): 39 s on 16 vCPUs (AMD EPYC).", "Our DFT code, r²SCAN single point with band energies (14 atoms, 108 k-points, bands at 4 k-points): 11 s on 4 vCPUs (AMD EPYC).", "Our DFT code, r²SCAN DFPT Γ-point phonons, permittivity and Born charges with their ground state (14 atoms, 48 k-points, further k-points of its own for the field's response): 29 s on 16 vCPUs (AMD EPYC).", "pydefect, finite-size charge corrections, 55 runs: 2 to 3 s each on 4 vCPUs, summing to 2.0 min.", "Its runs, timed or not, include those on the perfect crystal, and the semilocal search for the defect's structures."]}}